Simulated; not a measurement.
{"formula": "Na3VO4·3H2O", "space_group": "R3", "property": "point defect", "of": {"defect": "N on O's site", "site": ["O", "9b", 0.1243, 0.6891, 0.8624]}, "method": {"name": "r²SCAN supercell at one k-point, searched from several starting structures in PBEsol, corrected for its size, and set against HSE06's band edges", "program": "VASP 6.6.1, with our DFT code for the band edges and the permittivity, and pydefect 0.10.1 for the correction", "known_error": "Twenty-four acceptors' levels were 0.26 eV from measured ones on average, and mostly too deep; formation energies were 0.5 eV off for Schottky and Frenkel pairs, nearly all in halides, and a like calculation of neutral oxygen vacancies was 0.8 eV off."}, "notes": ["Only the nearest neighbours are listed, so longer bonds may be left out.", "The remaining notes are on the crystal's structure and ground state.", "In a chromate or an alkali metal's vanadate, the gap in r²SCAN can be too wide, as four were by 15 to 23% in our tests."], "caution": "Some of these results are doubtful; see the notes after them.", "structure": {"cell": {"a": 8.438, "c": 7.711}, "sites": [["Na", "9b", 0.0188, 0.2317, 0], ["V", "3a", 0, 0, 0.5888], ["O", "3a", 0, 0, 0.8089], ["O", "9b", 0.0831, 0.2171, 0.5048], ["O", "9b", 0.1243, 0.6891, 0.8624], ["H", "9b", 0.0145, 0.6748, 0.1863], ["H", "9b", 0.0371, 0.8336, 0.3049]], "relaxed_in": "r²SCAN", "starting_structure": "a calculated one from the Materials Project"}, "values": {"stable_charges": null, "transition_levels": null, "formation_energy_with_fermi_level_at_valence_band_top_eV": null, "formation_energy_with_fermi_level_in_mid_gap_eV": null}, "ground_state": {"method": "r²SCAN", "program": "our DFT code", "energy_above_hull_meV_per_atom": 0, "magnetic_order": "none"}, "notes_on_the_results": {"notes": ["Charges from +3 to −1 were calculated, in a supercell of 102 atoms whose images lie 10.1 Å apart. There, at one mean-value k-point, away from Γ, VASP relaxed 20 defect structures with PBEsol, and then, with r²SCAN, the best at each charge that the defect held. A relaxation stops, often at its first step in the second functional, once it is predicted to gain under 4 meV more in the first or 8 meV in the second, and that gain is counted. One that runs out of steps may have up to 50 meV left. The size correction (after Kumagai and Oba) uses a static permittivity of 6.6 to 6.9 by axis. Of three sites it is on the one that is lowest at a charge of −1, by 0.08 and 0.28 eV in PBEsol. Its other charges were started only there, and on another site its levels may differ.", "The band edges are HSE06's, by our DFT code, 5.7 eV apart. Aligned by the mean electrostatic potential, HSE06's valence-band top lies 0.72 eV below r²SCAN's, and its conduction-band bottom 0.59 eV above r²SCAN's, whose gap is 4.40 eV with the supercell's settings. Unless it is said below, a deep level stays put while those edges move, so its depth changes by that edge's shift.", "The defect's levels aren't settled, since at a charge of +3 a run didn't finish or didn't settle.", "The study goes on without counting those runs of the defect, so none of the numbers below is settled. The perfect crystal itself may gain by the distortion that one of the defect's states sets off. As the Fermi level rises through the gap, the defect's charge goes from +3 to +2, then +1, then 0, then −1. (+3/+2) lies 0.37 eV above the valence-band top and 5.33 eV below the conduction-band bottom. (+2/+1) lies 1.17 eV above the valence-band top and 4.54 eV below the conduction-band bottom. (+1/0) lies 2.04 eV above the valence-band top and 3.66 eV below the conduction-band bottom. (0/−1) lies 3.13 eV above the valence-band top and 2.58 eV below the conduction-band bottom.", "At a charge of −1, it has 2 H at 1.02 Å, where O had 2 H at 0.99 Å. At a charge of 0, with one unpaired electron and 88% of the atoms' spin on one N, it has 2 H at 1.04 Å, where O had 2 H at 0.99 Å. At a charge of +1, it has 2 H at 1.03 Å, where O had 2 H at 0.99 Å, and lies 0.9 Å off the site, and 2 H atoms have moved 0.7 to 0.9 Å off their sites. At a charge of +2, with one unpaired electron and 94% of the atoms' spin on one N and one O, it has 2 H at 1.04 to 1.08 Å, where O had 2 H at 0.99 Å, and lies 1.8 Å off the site, and 2 H atoms have moved 1.2 to 1.4 Å off their sites. At a charge of +3, it has 1 H at 1.07 Å and 1 O at 1.24 Å, where O had 2 H at 0.99 Å (of which 1 H is now 1.80 Å away), and lies 1.8 Å off the site, and 3 H atoms have moved 1.1 to 1.4 Å off their sites.", "Formation energy, not settled: 3.66 eV with the Fermi level in mid-gap (0.07 eV at the valence-band top and 1.08 eV at the conduction-band bottom), under the conditions of growth that favour the defect most, with chemical potentials, counted from the elements at 0 K, of −1.03 eV for N and −1.83 eV for O, in equilibrium with H₂ gas at 1000 K and 1 bar, N₂ gas at 1000 K and 1 bar and solid Na₃VO₄ from the Materials Project.", "At a charge of −1 the defect can capture a hole from the valence-band top, which frees 3.13 eV. Its luminescence isn't settled, since its levels aren't, so these numbers are only for information. The atoms then move, by 2.4 amu^½ Å in mass-weighted distance, and give 1.09 eV to phonons, so the emission peaks at 2.04 eV. Of that relaxation, 0.47 eV is the correction for the cell's size, mostly for the ions' polarisation beyond it. The motion and its forces are only those within the cell. By the forces that set off that motion, the phonons' mean energy is 102 meV, and so the Huang–Rhys factor is 11. That makes the band 0.78 eV wide at half its height in the cold, and 0.80 eV at 300 K. The two states' parabolas cross 0.95 eV up, which is the classical barrier to capture without light. Any error in HSE06's gap passes into these energies.", "At a charge of +3 at least one starting structure didn't settle, or rearranged the whole cell, and is left out."]}, "run_times": {"this_property": ["Our DFT code, r²SCAN single point (17 atoms, 4×4×4 k-mesh): 8 s on 4 vCPUs (Intel Xeon).", "Our DFT code, HSE06 single point with band energies (17 atoms, 54 k-points, bands at 3 k-points): 36 s on 16 vCPUs (Intel Xeon).", "Our DFT code, r²SCAN single point with band energies (17 atoms, 128 k-points, bands at 4 k-points): 10 s on 4 vCPUs (Intel Xeon).", "Our DFT code, r²SCAN DFPT Γ-point phonons, permittivity and Born charges with their ground state (17 atoms, 4×4×4 k-mesh, further k-points of its own for the field's response): 22 s on 16 vCPUs (AMD EPYC).", "pydefect, finite-size charge corrections, 30 runs: 2 to 4 s each on 4 vCPUs, summing to 80 s.", "Its runs, timed or not, include those on the perfect crystal, and any on an element, but not those behind its hull of competing phases."]}}